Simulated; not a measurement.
{"formula": "CsRbGa3", "space_group": "I4/mmm", "property": "relaxed structure and formation energy", "method": {"name": "r²SCAN", "program": "dft", "known_error": "On alloys and other crystals with few anions or none in our tests, it missed measured formation enthalpies by 0.05 eV per atom and volumes by 1.5% on average. Its competing phases and elements may have used any of our builds. Put on one zero, their energies agreed within 0.13 meV per atom in nine of ten, but about one magnetic run in fifty ended in another state."}, "notes": ["A learned potential took the relaxation's first steps, and DFT finished it. No distortion of lower symmetry was looked for, except any that an order of spins or orbitals brings, so the crystal may be unstable against one.", "The hull is built from a list of measured and predicted phases of these elements, in the same method. Most of those were relaxed by a learned potential and then loosely by DFT, which in a few left the potential's cell as it was.", "A label such as Ga1 counts that element's sites, in the structure's order.", "The formation energy is relative to bcc Cs, bcc Rb and α-Ga.", "Our list of phases has no other structure of this formula, so none was compared."], "caution": "Some of these results are doubtful; see the notes after them.", "structure": {"cell": {"a": 6.192, "c": 16.038}, "sites": [["Cs", "4d", 0, 0.5, 0.25], ["Rb", "4e", 0, 0, 0.3926], ["Ga", "4e", 0, 0, 0.1265], ["Ga", "8i", 0.2937, 0, 0]], "relaxed_in": "r²SCAN", "before_relaxation": {"source": "a calculated one from the Open Quantum Materials Database", "space_group": "I4/mmm", "cell": {"a": 6.301, "c": 15.829}, "sites": [["Cs", "4d", 0, 0.5, 0.25], ["Rb", "4e", 0, 0, 0.391], ["Ga", "4e", 0, 0, 0.1307], ["Ga", "8i", 0.2928, 0, 0]]}}, "values": {"formation_energy_eV_per_atom": -0.211, "energy_above_hull_meV_per_atom": 5, "cohesive_energy_eV_per_atom": 2.2, "band_gap_eV": 0.12, "gap_is_direct": false, "least_direct_gap_eV": 0.16, "density_g_per_cm3": 4.62, "volume_Å3_per_atom": 30.75, "magnetic_order": "none", "dimensions_of_bonding": 3, "is_polar": false, "nearest_neighbours_Å": {"Ga–Ga": 2.55, "Rb–Rb": 3.45, "Cs–Ga": 3.68}, "neighbours": {"Cs": "4 Ga at 3.68 Å, 4 Rb at 3.85 Å and 4 Cs at 4.38 Å [4 more Ga at 4.21 Å]", "Rb": "1 Rb at 3.45 Å, 13 Ga (8 at 3.77, 1 at 4.27 and 4 at 4.39 Å) and 4 Cs at 3.85 Å", "Ga1": "4 Ga at 2.72 Å, 4 Cs at 3.68 Å and 5 Rb (1 at 4.27 and 4 at 4.39 Å) [1 more Ga at 4.06 Å]", "Ga2": "5 Ga (1 at 2.55, 2 at 2.57 and 2 at 2.72 Å) and 4 Rb at 3.77 Å [1 more Ga at 3.64 Å]"}, "lowest_mixture_of_other_formulas": [{"formula": "Cs8Ga11", "space_group": "R-3c", "share_of_atoms": 0.475, "formation_energy_eV_per_atom": -0.223, "structure_is_from": "the Materials Project"}, {"formula": "Rb2Ga3", "space_group": "I4/mmm", "share_of_atoms": 0.458, "formation_energy_eV_per_atom": -0.209, "structure_is_by_analogy": true}, {"formula": "RbGa3", "space_group": "I-4m2", "share_of_atoms": 0.067, "formation_energy_eV_per_atom": -0.226, "structure_is_from": "the Materials Project"}], "energy_above_that_mixture_meV_per_atom": 5}, "notes_on_the_results": {"notes": ["With a gap as narrow as this crystal's, r²SCAN can put the wrong valley lowest, as it does in Ge.", "No moments survive from a start with parallel spins.", "The band gap is indirect, from the zone-boundary point k = (0.5, 0.5, 0) to Γ. The least direct gap lies at the zone-boundary point k = (0.5, 0.5, 0). Here k is in the reciprocal axes of the conventional cell.", "In r²SCAN, a gap as narrow as this crystal's is often half the real one, or less."]}, "run_times": {"relaxation_and_ground_state": ["The learned potential PET-MAD, first guess at the structure, which DFT may not use (10 atoms): 11 s on 4 vCPUs (AMD EPYC).", "r²SCAN single point, 4 runs (10 atoms): from 6 s (36 k-points, light settings) to 20 s (32 k-points, spin-polarised) on 4 vCPUs (Intel Xeon), summing to 46 s.", "r²SCAN relaxation (10 atoms, 147 k-points, 5 steps): 9 s on 16 vCPUs (Intel Xeon).", "r²SCAN single point with band energies, 3 runs (10 atoms, 75 k-points): from 7 s (bands at 4 k-points) to 23 s (bands at 17 k-points) on 4 vCPUs (Intel Xeon), summing to 52 s.", "Together these used 9.7 vCPU-minutes."]}}